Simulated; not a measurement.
{"formula": "MgS", "space_group": "P6_3/m", "property": "Bader charges", "method": {"name": "r²SCAN+rVV10, with Bader's analysis of the density", "program": "our DFT code", "known_error": "In our tests on over 100 crystals, our DFT code's and VASP's mean charges of an element differed by 0.01 e in the median, and by about 0.3 e at most, in perchlorates, where our DFT code's match a calculation with all the electrons."}, "notes": ["A Bader charge is not an oxidation state: in a salt it's usually smaller, and in an alloy it also counts how the atoms share the space.", "Our own script averages the atoms' charges, and gives any maximum of the density on a bond between two like atoms of a non-metal or metalloid to those atoms.", "The remaining notes are on the crystal's structure and ground state.", "The gap in r²SCAN+rVV10 is typically 20 to 30% too narrow, by our tests."], "values": {"mean_charges_e": {"Mg": 1.68, "S": -1.68}, "mean_basin_volumes_Å3": {"Mg": 6.5, "S": 42.4}}, "structure": {"cell": {"a": 9.57, "c": 4.105}, "sites": [["Mg", "6h", 0.0703, 0.4141, 0.25], ["S", "6h", 0.0883, 0.6832, 0.25]], "relaxed_in": "r²SCAN+rVV10", "starting_structure": "a calculated one from the Alexandria database"}, "ground_state": {"method": "r²SCAN+rVV10", "program": "our DFT code", "energy_above_hull_meV_per_atom": 151, "magnetic_order": "none"}, "notes_on_the_results": {"notes": ["The basins leave out 10% of the cell, where the density is under 0.001 electrons per bohr³.", "The remaining notes are on the crystal's structure and ground state.", "The crystal lies 151 meV per atom above another structure of this formula, a measured one (COD 9008672) in space group Fm-3m."]}, "run_times": {"this_property": ["Our DFT code, r²SCAN+rVV10 single point with Bader charges (12 atoms, 144 k-points): 15 s on 4 vCPUs (AMD EPYC)."]}}